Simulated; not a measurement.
{"formula": "CaPd2Sb2", "space_group": "I4/mmm", "property": "Mössbauer parameters", "of": {"nucleus": "121Sb"}, "method": {"name": "r²SCAN", "program": "dft", "known_error": "In our tests its isomer shifts missed 16 measured ones by 0.5 mm/s on average, and its quadrupole couplings missed 83 measured ones of various elements, three of them Sb's, by 10% in the median."}, "notes": ["The parameters are for atoms at rest. Velocities are for the γ ray of 37.13 keV. The coupling is eQVzz, for the ground level's tabulated quadrupole moment Q of −543 mb (Stone, IAEA, INDC(NDS)-0833, 2021).", "The isomer shift is against InSb, from the density at the nucleus by a straight line that is fitted to the measured shifts of 16 sites. In our tests that line put InSb itself at +0.47 mm/s, and not at zero. How well it ranks similar crystals hasn't been tested.", "Spin–orbit coupling is left out, which can move the gradients at and beside Sb. In our tests it moved some heavy elements' by next to nothing, and Bi's in Bi₂Se₃ by over half."], "caution": "The crystal's structure or ground state is in some doubt; see the notes after the results.", "values": {"sites": {"Sb": {"isomer_shift_mm_per_s": 0.95, "quadrupole_coupling_mm_per_s": -7.34, "Vzz_1e21_V_per_m2": 16.7, "asymmetry": 0, "Vzz_axis": "along c (towards a neighbouring Sb)"}}}, "structure": {"cell": {"a": 4.552, "c": 11.038}, "sites": [["Ca", "2a", 0, 0, 0], ["Pd", "4d", 0, 0.5, 0.25], ["Sb", "4e", 0, 0, 0.3724]], "relaxed_in": "r²SCAN", "starting_structure": "a calculated one from the Alexandria database"}, "ground_state": {"method": "r²SCAN", "program": "dft", "energy_above_hull_meV_per_atom": 48, "magnetic_order": "none"}, "notes_on_the_results": {"notes": ["By Löwdin's projections, Sb's valence shell holds 1.59 s and 3.60 p electrons, of which the p orbital along the axis of Vzz holds 1.02 electrons, and the two across it 1.29 each on average. These counts move charge from anions to cations, so they compare only between sites with like neighbours, and to about 0.03 electron. In our tests such counts followed large changes of a gradient, but not always those of about 10%. In a few test crystals an s electron was worth about −19 mm/s of shift, and a p electron +1.", "The remaining notes are on the crystal's structure and ground state.", "Another structure of this formula, one built by analogy with a form of SrPd₂Sb₂, in space group P4/nmm, lies 19 meV per atom below the crystal."]}, "run_times": {"this_property": ["r²SCAN single point with electric field gradients (5 atoms, 3,888 k-points): 12 s on 16 vCPUs (Intel Xeon).", "r²SCAN single point with electric field gradients (5 atoms, 1,600 k-points): 21 s on 4 vCPUs (Intel Xeon).", "r²SCAN single point (5 atoms, 864 k-points): 33 s on 4 vCPUs (Intel Xeon).", "Together these used 6.8 vCPU-minutes."]}}